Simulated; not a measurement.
{"formula": "Fe7Si", "space_group": "I4/mmm", "property": "surface energy and work function", "of": {"face": "(1 0 1)", "termination": "half a plane of Si, with Fe at 0.48 Å beneath it as cut"}, "method": {"name": "r²SCAN on a slab", "program": "dft", "known_error": "In our r²SCAN tests on four faces of Fe and Ni, work functions were 0.25 to 1.0 eV too low, and Fe's mean surface energy matched measurement; other magnets' are untested."}, "notes": ["The slab was started in the crystal's magnetic order, and no other was tried at the face.", "The surface stress is rough: in our test on one face of a metal, it went from 0.8 to 1.9 N/m with the mesh and the thickness.", "The moments are sizes, for each element's outermost atoms, however deep those lie. Each is within a sphere whose radius is about 0.4 of its atom's shortest bond, so a change in that bond at the face changes the value by that alone.", "The cut leaves half of one plane on each side, and a face that ends in a whole plane can have very different values.", "The cut breaks 53.7 Fe–Fe (2.44 to 2.86 Å) and 28.9 Fe–Si (2.47 to 2.86 Å) bonds per nm², for the two new faces together.", "The slab is bare and stoichiometric. A learned potential (PET-OMat) chose its cut and starting positions, from which r²SCAN relaxed it. A reconstruction may have been missed, and no other thickness was tried.", "The remaining notes are on the crystal's structure and ground state.", "r²SCAN puts the magnetic metals Cr, Fe and Co too low in energy beside many of their compounds, so one that has been made can seem unstable, most of all where that element is among its competing phases.", "r²SCAN can give a metal moments that are too large, or that the real one lacks, and can choose the wrong order."], "values": {"surface_energy_J_per_m2": 2.55, "work_function_eV": 4.45, "tensile_surface_stress_averaged_over_directions_N_per_m": 1.6, "outer_atoms_move_out_from_slab_middle_A": {"Si": -0.24}, "moment_within_spheres_of_topmost_atoms_μB": {"Fe": {"least": 2.78, "greatest": 3.11}}, "their_moment_within_spheres_in_the_crystal_μB": {"Fe": 2.6}}, "structure": {"cell": {"a": 4.049, "c": 11.242}, "sites": [["Fe", "2a", 0, 0, 0], ["Fe", "4e", 0, 0, 0.2533], ["Fe", "8g", 0, 0.5, 0.1256], ["Si", "2b", 0, 0, 0.5]], "relaxed_in": "r²SCAN", "starting_structure": "a guess, made by putting other elements into another crystal's structure, and relaxing or resizing it with learned potentials", "slab": {"atoms": 48, "thickness_A": 11.4, "surface_cell": {"a": 4.05, "b": 11.95, "gamma": 90.0}}}, "ground_state": {"method": "r²SCAN", "program": "dft", "energy_above_hull_meV_per_atom": 4, "magnetic_order": "ferromagnetic"}, "notes_on_the_results": {"notes": ["Another cut of this face gives 2.58 J/m², as the mean of its two sides."]}, "run_times": {"this_property": ["The learned potential PET-OMat, first guess at the structure, which DFT may not use (8 atoms): 9 s on 4 vCPUs (AMD EPYC).", "The learned potential PET-OMat, screening and relaxations of candidate slabs, 3 runs (at most 96 atoms): from 32 s (1 face) to 2.9 min (14 faces) on 16 vCPUs, summing to 4.2 min.", "r²SCAN relaxation in a fixed cell, 4 runs (spin-polarised, cell with vacuum): from 24 s (16 atoms, 81 k-points, 4 steps) to 3.3 min (48 atoms, 36 k-points, 5 steps) on 16 vCPUs, summing to 6.7 min.", "r²SCAN single point, 8 runs (spin-polarised): from 18 s (16 atoms, 196 k-points, cell with vacuum) to 96 s (48 atoms, 70 k-points, cell with vacuum) on 16 vCPUs, summing to 7.7 min.", "Together these used 5.0 vCPU-hours.", "These runs were for 4 cuts of its faces together."]}}